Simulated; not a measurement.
{"formula": "NaAc2TaO6", "space_group": "P2_1/c", "property": "electric field gradients and quadrupole couplings", "method": {"name": "r²SCAN", "program": "dft", "known_error": "In our tests on 74 crystals, 83 quadrupole couplings of various elements lay typically 10% from the measured ones, and within 25% four times in five, though small ones can be far off."}, "notes": ["The gradients are for atoms at rest. Vzz is the tensor's principal value of largest size. A coupling is the size of eQVzz/h, for the isotope's tabulated quadrupole moment Q (Stone, IAEA, INDC(NDS)-0833, 2021). A site's number counts its element's sites in the structure's order.", "Spin–orbit coupling is left out, which can move the gradients at and beside Ta. In our tests it moved some heavy elements' by next to nothing, and Bi's in Bi₂Se₃ by over half.", "We haven't compared a gradient at Ac with measurement, so the known error doesn't cover it.", "The remaining notes are on the crystal's structure and ground state.", "In a wide-gap oxide of Ti, V, Nb, Ta, Mo or W, the gap in r²SCAN is typically 0 to 15% below the measured edge of absorption, by our tests."], "caution": "Some of these results are doubtful; see the notes after them.", "values": {"sites": {"Na": {"Vzz_1e21_V_per_m2": -0.26, "asymmetry": 0.81, "Vzz_axis": "at 14° to its shortest bond (to O)", "isotope": "23Na", "quadrupole_coupling_size_MHz": 0.652, "highest_NQR_line_MHz": 0.36}, "Ac": {"Vzz_1e21_V_per_m2": -24.9, "asymmetry": 0.13}, "Ta": {"Vzz_1e21_V_per_m2": 4.76, "asymmetry": 0.69, "isotope": "181Ta", "quadrupole_coupling_size_MHz": 365, "highest_NQR_line_MHz": 74.2}, "O1": {"Vzz_1e21_V_per_m2": 1.89, "asymmetry": 0.14, "isotope": "17O", "quadrupole_coupling_size_MHz": 1.17, "highest_NQR_line_MHz": 0.349}, "O2": {"Vzz_1e21_V_per_m2": 1.69, "asymmetry": 0.55, "isotope": "17O", "quadrupole_coupling_size_MHz": 1.05, "highest_NQR_line_MHz": 0.299}, "O3": {"Vzz_1e21_V_per_m2": 0.59, "asymmetry": 0.74, "isotope": "17O", "quadrupole_coupling_size_MHz": 0.367, "highest_NQR_line_MHz": 0.101}}}, "structure": {"cell": {"a": 5.834, "b": 6.024, "c": 10.107, "beta": 124.97}, "sites": [["Na", "2a", 0, 0, 0], ["Ac", "4e", 0.2369, 0.0511, 0.7479], ["Ta", "2d", 0.5, 0, 0.5], ["O", "4e", 0.1772, 0.181, 0.4549], ["O", "4e", 0.2666, 0.726, 0.4437], ["O", "4e", 0.3672, 0.0374, 0.2707]], "relaxed_in": "r²SCAN", "starting_structure": "a guess, made by putting other elements into another crystal's structure, and relaxing or resizing it with learned potentials"}, "ground_state": {"method": "r²SCAN", "program": "dft", "energy_above_hull_meV_per_atom": 0, "magnetic_order": "none"}, "notes_on_the_results": {"notes": ["Where the asymmetry is near 1, Vzz's sign and axis say little."]}, "run_times": {"this_property": ["r²SCAN single point with electric field gradients (20 atoms, 140 k-points): 17 s on 16 vCPUs (Intel Xeon)."]}}